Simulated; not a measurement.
{"formula": "Ba2IrO3", "space_group": "Immm", "property": "electric field gradients and quadrupole couplings", "method": {"name": "r²SCAN", "program": "dft", "known_error": "These runs use's own PAW data, which differ from the ground state's."}, "notes": ["The gradients are for atoms at rest. Vzz is the tensor's principal value of largest size. A coupling is the size of eQVzz/h, for the isotope's tabulated quadrupole moment Q (Stone, IAEA, INDC(NDS)-0833, 2021). A site's number counts its element's sites in the structure's order.", "Spin–orbit coupling is left out, which can move the gradients at and beside Ir. In our tests it moved some heavy elements' by next to nothing, and Bi's in Bi₂Se₃ by over half."], "caution": "Some of these results are doubtful; see the notes after them.", "structure": {"cell": {"a": 3.887, "b": 4.021, "c": 13.399}, "sites": [["Ba", "4i", 0, 0, 0.3537], ["Ir", "2a", 0, 0, 0], ["O", "2b", 0, 0.5, 0.5], ["O", "4i", 0, 0, 0.1557]], "relaxed_in": "r²SCAN", "starting_structure": "a calculated one from the Alexandria database"}, "values": {"sites": {"Ba": {"Vzz_1e21_V_per_m2": -6.75, "asymmetry": 0.08, "isotope": "137Ba", "quadrupole_coupling_size_MHz": 38.5, "highest_NQR_line_MHz": 19.3}, "Ir": {"Vzz_1e21_V_per_m2": -13.3, "asymmetry": 0.24, "Vzz_axis": "along c (towards a neighbouring O)", "isotope": "191Ir", "quadrupole_coupling_size_MHz": 262, "highest_NQR_line_MHz": 132}, "O1": {"Vzz_1e21_V_per_m2": 8.15, "asymmetry": 0.48, "isotope": "17O", "quadrupole_coupling_size_MHz": 5.04, "highest_NQR_line_MHz": 1.45}, "O2": {"Vzz_1e21_V_per_m2": 8.27, "asymmetry": 0.04, "isotope": "17O", "quadrupole_coupling_size_MHz": 5.12, "highest_NQR_line_MHz": 1.53}}}, "ground_state": {"method": "r²SCAN", "program": "dft", "energy_above_hull_meV_per_atom": 63, "magnetic_order": "none"}, "notes_on_the_results": {"notes": ["By Löwdin's projections in the DFT code, Ir's d orbitals hold 7.51 electrons, and dxy + dx²−y² − (dxz + dyz)/2 − dz² is +0.22, with z along the axis of Vzz. These counts move charge from anions to cations, so they compare only between sites with like neighbours, and to about 0.03 electron. A positive imbalance makes Vzz more positive, but uneven p orbitals, which aren't counted, often outweigh it.", "The gradient at Ir is less sure than the known error says.", "At Ba, O1 and O2, a coarser mesh of k-points may change the gradient by up to a quarter, or by 0.04 × 10²¹ V/m² where it is small.", "The remaining notes are on the crystal's structure and ground state.", "Spin–orbit coupling takes the ground state's density of states at the Fermi level from 0.27 to 0.34 per eV per atom."]}, "run_times": {"this_property": ["r²SCAN single point with electric field gradients (6 atoms, 3,840 k-points): 64 s on 4 vCPUs (Intel Xeon).", "r²SCAN single point with electric field gradients on a coarser k-mesh as a check (6 atoms, 1,944 k-points): 19 s on 4 vCPUs (Intel Xeon).", "r²SCAN single point (6 atoms, 960 k-points): 25 s on 4 vCPUs (AMD EPYC).", "Together these used 7.2 vCPU-minutes."]}}